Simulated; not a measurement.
{"formula": "SrCuAuSn2", "space_group": "I-4m2", "property": "orbital make-up of the electronic states", "method": {"name": "r²SCAN, with Löwdin's projections of the states", "program": "our DFT code", "known_error": "In our tests on 61 crystals, our DFT code and VASP agreed within 0.05 eV on a centre and 1 point on a share nine times in ten, but another choice of orbitals often changes a share by 10 to 60% of itself, and typically moves a centre by 0.1 eV, or by 0.3 for an early metal's d and 0.7 for a metal's p."}, "notes": ["Our DFT code projects the states on free atoms' orbitals, made orthogonal by Löwdin's method, and our own script averages over energy, so counts and shares are approximate.", "A shell's centre is the mean energy of the middle 80% of its filled states, over all its element's atoms, and its marks are the means around their 10% and 90% points. Its count includes its share of the bonds, so a formally empty shell has one too.", "Energies are from the Fermi level, and states are counted down to −12 eV, or −17 for Sn 5s and Sn 5p. A shell may have gaps between its marks, so its centre is a mean and needn't be a level. Weight in a distant band can pull a mark far out, and the centre too.", "Densities of states are of both spins, and are converged to about 5%, except beside narrow peaks and in dips. Those at the Fermi level are averaged over about 0.1 eV, so beside a steep edge they take in its tail.", "The rest of the states lies in shells that aren't named, such as most elements' outer s, or in no orbital, as between the atoms. Most metals' empty p shells aren't projected on, so their neighbours' counts and shares take in part of that weight.", "The empty d shell of Sr is projected on for the shares, and not for the counts.", "The d shell of Sr is wide enough to take in part of the neighbours' states, so its weight at the Fermi level can be too high.", "These states are calculated without spin–orbit coupling, which would split Au 5d and Sn 5p.", "The remaining notes are on the crystal's structure and ground state.", "r²SCAN puts grey tin, the reference for Sn, about 0.1 eV per atom too far below white tin, the metal (against the real difference in Mehl et al., arXiv:2010.07168). So a metal's formation energy can be about 0.1 eV too high for each Sn atom, as our fit to measured intermetallics also finds, with a wide scatter. That changes its energy above the hull only where elemental Sn is a competing phase."], "values": {"filled_shells": {"Cu 3d": {"electrons_per_atom": 9.8, "centre_eV": -2.95, "lower_mark_eV": -3.4, "upper_mark_eV": -2.2}, "Au 5d": {"electrons_per_atom": 9.7, "centre_eV": -5.1, "lower_mark_eV": -5.9, "upper_mark_eV": -3.5}, "Sn 5s": {"electrons_per_atom": 1.6, "centre_eV": -7.58, "lower_mark_eV": -9.5, "upper_mark_eV": -2.2}, "Sn 5p": {"electrons_per_atom": 3.3, "centre_eV": -2.82, "lower_mark_eV": -6.0, "upper_mark_eV": -0.5}}, "states_at_the_fermi_level_per_eV_per_atom": 0.31, "mean_states_per_eV_per_atom_in_ranges_from_the_fermi_level": {"−1.5 to 0 eV": 0.47, "−0.3 to 0 eV": 0.35, "0 to 0.3 eV": 0.31, "0 to 1.5 eV": 0.26}, "shares_at_the_fermi_level_percent": {"Sn 5p": 51, "Sr 4d": 20, "Cu 3d": 7, "Sn 5s": 6, "Au 5d": 6, "the rest": 11}, "states_at_the_fermi_level_per_eV_per_atom_of_its_element": {"Sr 4d": 0.31, "Cu 3d": 0.11, "Au 5d": 0.091, "Sn 5s": 0.046, "Sn 5p": 0.4}}, "structure": {"cell": {"a": 4.645, "c": 11.175}, "sites": [["Sr", "2a", 0, 0, 0], ["Cu", "2c", 0, 0.5, 0.25], ["Au", "2d", 0, 0.5, 0.75], ["Sn", "4e", 0, 0, 0.3716]], "relaxed_in": "r²SCAN", "starting_structure": "a calculated one from the Alexandria database"}, "ground_state": {"method": "r²SCAN", "program": "our DFT code", "energy_above_hull_meV_per_atom": 57, "magnetic_order": "none"}, "notes_on_the_results": {"notes": ["Within 1.5 eV of the Fermi level the density of states, per eV and atom and averaged over about 0.1 eV, is highest (0.55) at −1.05 eV. It stays above half of that from −2.43 to +0.62 eV, which reaches beyond those 1.5 eV. Within 1.5 eV of the Fermi level it is lowest (0.18) at +1.15 eV."]}, "run_times": {"this_property": ["Our DFT code, r²SCAN single point with density of states, 2 runs (5 atoms, 8×8×8 k-mesh, 15×15×15 k-mesh for the density of states): 75 to 77 s each on 4 vCPUs (AMD EPYC).", "Of these, the runs added for the analysis of the shells (methods run: r²SCAN) used 5.0 vCPU-minutes.", "Of these, the runs added for the analysis of the Fermi level (methods run: r²SCAN) used 5.1 vCPU-minutes.", "A calculation may also rest on runs that weren't added for it."]}}